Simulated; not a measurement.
{"formula": "InZrSe2", "space_group": "C2/m", "property": "electric field gradients and quadrupole couplings", "method": {"name": "r²SCAN+rVV10", "program": "dft", "known_error": "In our tests on 74 crystals, 83 quadrupole couplings of various elements lay typically 10% from the measured ones, and within 25% four times in five, though small ones can be far off."}, "notes": ["The gradients are for atoms at rest. Vzz is the tensor's principal value of largest size. A coupling is the size of eQVzz/h, for the isotope's tabulated quadrupole moment Q (Stone, IAEA, INDC(NDS)-0833, 2021).", "Spin–orbit coupling is left out, which can move the gradients at and beside In. In our tests it moved some heavy elements' by next to nothing, and Bi's in Bi₂Se₃ by over half."], "caution": "Some of these results are doubtful; see the notes after them.", "structure": {"cell": {"a": 6.426, "b": 3.666, "c": 8.87, "beta": 94.7}, "sites": [["In", "2a", 0, 0, 0], ["Zr", "2d", 0, 0.5, 0.5], ["Se", "4i", 0.1893, 0, 0.6859]], "relaxed_in": "r²SCAN+rVV10", "starting_structure": "a calculated one from the Alexandria database"}, "values": {"sites": {"In": {"Vzz_1e21_V_per_m2": 9.12, "asymmetry": 0.9, "Vzz_axis": "at 44° to its shortest bond (to Se)", "isotope": "115In", "quadrupole_coupling_size_MHz": 170, "highest_NQR_line_MHz": 26.4}, "Zr": {"Vzz_1e21_V_per_m2": -3.22, "asymmetry": 0.47, "isotope": "91Zr", "quadrupole_coupling_size_MHz": 13.7, "highest_NQR_line_MHz": 3.96}, "Se": {"Vzz_1e21_V_per_m2": 5.22, "asymmetry": 0.27}}}, "ground_state": {"method": "r²SCAN+rVV10", "program": "dft", "energy_above_hull_meV_per_atom": 74, "magnetic_order": "none"}, "notes_on_the_results": {"notes": ["By Löwdin's projections, In's p orbital along the axis of Vzz holds 0.31 electrons, and the two across it 0.48 each on average. These counts move charge from anions to cations, so they compare only between sites with like neighbours, and to about 0.03 electron. In our tests an imbalance of under 0.2 electron followed the gradient poorly.", "At Zr and Se, a coarser mesh of k-points may change the gradient by up to a quarter, or by 0.04 × 10²¹ V/m² where it is small.", "Where the asymmetry is near 1, Vzz's sign and axis say little."]}, "run_times": {"this_property": ["r²SCAN+rVV10 single point with electric field gradients, 2 runs (4 atoms): 39 s (3,872 k-points) and 61 s (10,368 k-points) on 16 vCPUs (Intel Xeon).", "r²SCAN+rVV10 single point (4 atoms, 2,166 k-points): 31 s on 16 vCPUs (Intel Xeon).", "Together these used 35 vCPU-minutes."]}}